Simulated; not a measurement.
{"formula": "C19H13BrO3S", "space_group": "P-1", "property": "point defect", "of": {"defect": "Cl on O's site", "site": ["O", "2i", 0.2526, 0.8382, 0.402]}, "method": {"name": "HSE06 supercell at one k-point, with the atoms held where r²SCAN+rVV10 left them after a search in PBEsol, and corrected for its size", "program": "VASP 6.6.1, with our DFT code for the band gap and the permittivities, and pydefect 0.10.1 for the correction"}, "notes": ["Charges from +1 to −1 were calculated, in a supercell of 148 atoms whose images lie 11.6 Å apart. There, at one mean-value k-point, away from Γ, VASP relaxed 13 defect structures with PBEsol, and then, with r²SCAN+rVV10, the best at each charge that the defect held. A relaxation stops, often at its first step in the second functional, once it is predicted to gain under 4 meV more in the first or 8 meV in the second, and that gain is counted. One that runs out of steps may have up to 50 meV left. The size correction (after Kumagai and Oba) uses a static permittivity of 2.8 to 3.9 by axis. Of three sites it is on the one that is lowest at a charge of +1, by 0.03 and 0.77 eV in PBEsol. Its other charges were started only there, and on another site its levels may differ.", "Only the nearest neighbours are listed, so longer bonds may be left out.", "The remaining notes are on the crystal's structure and ground state.", "In a crystal of molecules, the gap in r²SCAN+rVV10 was typically 35 to 45% narrower than by G₀W₀ in our tests."], "caution": "Some of these results are doubtful; see the notes after them.", "structure": {"cell": {"a": 6.767, "b": 10.85, "c": 11.089, "alpha": 109.08, "beta": 103.18, "gamma": 91.89}, "sites": [["C", "2i", 0.0184, 0.2287, 0.4026], ["C", "2i", 0.1022, 0.1244, 0.4335], ["C", "2i", 0.1275, 0.3526, 0.4481], ["C", "2i", 0.1948, 0.1844, 0.9051], ["C", "2i", 0.1905, 0.3677, 0.8227], ["C", "2i", 0.2157, 0.1342, 0.0056], ["C", "2i", 0.2141, 0.321, 0.9301], ["C", "2i", 0.2123, 0.4989, 0.8425], ["C", "2i", 0.2583, 0.221, 0.1365], ["C", "2i", 0.2572, 0.4096, 0.064], ["C", "2i", 0.2566, 0.5835, 0.973], ["C", "2i", 0.2795, 0.355, 0.1649], ["C", "2i", 0.2762, 0.5469, 0.0838], ["C", "2i", 0.3023, 0.1442, 0.5092], ["C", "2i", 0.3134, 0.6715, 0.1922], ["C", "2i", 0.3176, 0.7694, 0.1388], ["C", "2i", 0.3264, 0.3724, 0.5253], ["C", "2i", 0.3493, 0.9142, 0.1909], ["C", "2i", 0.4138, 0.2677, 0.554], ["H", "2i", 0.0165, 0.0281, 0.398], ["H", "2i", 0.062, 0.4322, 0.4211], ["H", "2i", 0.1632, 0.119, 0.8033], ["H", "2i", 0.1528, 0.2964, 0.7235], ["H", "2i", 0.1988, 0.0288, 0.9835], ["H", "2i", 0.1953, 0.5376, 0.7628], ["H", "2i", 0.2023, 0.9538, 0.1872], ["H", "2i", 0.2741, 0.1829, 0.2169], ["H", "2i", 0.3099, 0.4197, 0.2661], ["H", "2i", 0.37, 0.0618, 0.5292], ["H", "2i", 0.4128, 0.4686, 0.5603], ["H", "2i", 0.4265, 0.9481, 0.1293], ["H", "2i", 0.4397, 0.9528, 0.2924], ["O", "2i", 0.228, 0.602, 0.3802], ["O", "2i", 0.2526, 0.8382, 0.402], ["O", "2i", 0.2828, 0.7166, 0.0065], ["S", "2i", 0.3256, 0.7112, 0.3598], ["Br", "2i", 0.2482, 0.7976, 0.7089]], "relaxed_in": "r²SCAN+rVV10", "starting_structure": "a measured one from the Crystallography Open Database"}, "values": {"host_band_gap_eV": 3.52, "stable_charges": [1, 0, -1], "transition_levels": [{"charges": "+1/0", "above_valence_band_eV": 0.62, "below_conduction_band_eV": 2.9}, {"charges": "0/-1", "above_valence_band_eV": 1.48, "below_conduction_band_eV": 2.04}]}, "ground_state": {"method": "r²SCAN+rVV10", "program": "our DFT code", "energy_above_hull_meV_per_atom": 237, "magnetic_order": "none"}, "notes_on_the_results": {"notes": ["VASP then ran HSE06 on three of the defect's structures and on the perfect cell, with the atoms held. Those are the states that were stable in r²SCAN or might become so, and the hybrid hasn't tested any other charge. The valence-band top is the perfect cell's highest level, moved by r²SCAN's step from its k-point to the true top, and the gap of 3.5 eV is HSE06's by our DFT code.", "As the Fermi level rises through the gap, the defect's charge goes from +1 to 0, then −1. (+1/0) lies 0.62 eV above the valence-band top and 2.90 eV below the conduction-band bottom. (0/−1) lies 1.48 eV above the valence-band top and 2.04 eV below the conduction-band bottom.", "Counting from the valence-band top, the study from r²SCAN+rVV10's energies, in the same gap, has (+1/0) at 0.53 eV; (0/−1) at 1.54 eV.", "At a charge of +1, it has 1 S at 2.00 Å, where O had 1 S at 1.45 Å, and lies 0.3 Å off the site. At a charge of 0, with one unpaired electron and 70% of the atoms' spin on one Cl and one S, it has 4 H at 2.38 to 2.74 Å and 1 S at 2.46 Å, where O had 1 S at 1.45 Å and 3 H at 2.37 to 2.65 Å, and lies 0.8 Å off the site. At a charge of −1, it has 3 H at 2.15 to 2.49 Å, where O had 1 S at 1.45 Å (of which 1 S is now 2.91 Å away), and lies 1.5 Å off the site.", "At a charge of −1, HSE06 leaves a force of 0.8 eV/Å, net of any in the perfect cell, on an atom, so that state might gain up to some tenths of an eV by relaxing.", "HSE06 often makes so wide a gap too narrow, by a few tenths of an eV or, in the widest, by over 2 eV, so levels may lie further from one edge or both than is given, and one just inside the true gap may be missed."], "on_the_method": {"known_error": "Twenty donors' levels were 0.13 eV from measured ones on average, but the eight deeper than 0.1 eV were 0.3 off and the worst 1.2."}}, "run_times": {"this_property": ["Our DFT code, r²SCAN single point, 2 runs (74 atoms): 19 s (16 k-points) and 40 s (60 k-points) on 16 vCPUs (Intel Xeon).", "Our DFT code, r²SCAN single point with band energies, 3 runs (74 atoms): from 35 s (16 k-points, bands at 15 k-points) to 62 s (16 k-points, bands at 77 k-points) on 16 vCPUs (Intel Xeon), summing to 2.3 min.", "Our DFT code, HSE06 single point with band energies (74 atoms, 12 k-points, bands at 1 k-point): 4.8 min on 32 vCPUs (Intel Xeon).", "Our DFT code, r²SCAN DFPT Γ-point phonons, permittivity and Born charges with their ground state (74 atoms, 36 k-points, further k-points of its own for the field's response): 12 min on 16 vCPUs (Intel Xeon).", "pydefect, finite-size charge corrections, 14 runs: 2 to 3 s each on 4 vCPUs (AMD EPYC), summing to 39 s.", "Its runs, timed or not, include those on the perfect crystal, and the semilocal search for the defect's structures."]}}